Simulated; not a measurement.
{"formula": "TiNi6Ga", "space_group": "P4/mmm", "property": "electric field gradients and quadrupole couplings", "method": {"name": "r²SCAN", "program": "our DFT code", "known_error": "In our tests on 74 crystals, none a known magnet or with a U, 83 quadrupole couplings lay typically 10% from the measured ones, but small ones can be far off, and in four salts with nearly degenerate d orbitals Fe's Mössbauer splittings were mostly 1.6 to 3 times too large."}, "notes": ["The gradients are for atoms at rest. Vzz is the tensor's principal value of largest size. A coupling is the size of eQVzz/h, for the isotope's tabulated quadrupole moment Q (Stone, IAEA, INDC(NDS)-0833, 2021). A site's number counts its element's sites in the structure's order.", "The gradients are those of the magnetic state, whose order, uneven filling of the orbitals or slight distortion can give a site a gradient or an asymmetry that the structure's symmetry forbids. Where it makes a site's atoms differ, the largest is given. An NQR line leaves out the hyperfine field of that order, which would split it."], "caution": "Some of these results are doubtful; see the notes after them.", "structure": {"cell": {"a": 3.568, "c": 7.042}, "sites": [["Ti", "1a", 0, 0, 0], ["Ni", "1c", 0.5, 0.5, 0], ["Ni", "1d", 0.5, 0.5, 0.5], ["Ni", "4i", 0, 0.5, 0.2521], ["Ga", "1b", 0, 0, 0.5]], "relaxed_in": "r²SCAN", "starting_structure": "a calculated one from the Materials Project"}, "values": {"sites": {"Ti": {"Vzz_1e21_V_per_m2": 0.63, "asymmetry": 0.0, "isotope": "49Ti", "quadrupole_coupling_size_MHz": 3.75, "highest_NQR_line_MHz": 0.804}, "Ni1": {"Vzz_1e21_V_per_m2": -3.69, "asymmetry": 0.0, "isotope": "61Ni", "quadrupole_coupling_size_MHz": 14.5, "highest_NQR_line_MHz": 7.23}, "Ni2": {"Vzz_1e21_V_per_m2": -1.8, "asymmetry": 0.0, "isotope": "61Ni", "quadrupole_coupling_size_MHz": 7.05, "highest_NQR_line_MHz": 3.53}, "Ni3": {"Vzz_1e21_V_per_m2": -3.07, "asymmetry": 0.03, "isotope": "61Ni", "quadrupole_coupling_size_MHz": 12.0, "highest_NQR_line_MHz": 6.02}, "Ga": {"Vzz_1e21_V_per_m2": 0.21, "asymmetry": 0.0, "Vzz_axis": "along c", "isotope": "69Ga", "quadrupole_coupling_size_MHz": 0.859, "highest_NQR_line_MHz": 0.429}}}, "ground_state": {"method": "r²SCAN", "program": "our DFT code", "energy_above_hull_meV_per_atom": 0, "magnetic_order": "ferromagnetic", "kind_of_order_is_decided_in_this_method": false}, "notes_on_the_results": {"notes": ["At Ga, a coarser mesh of k-points changes the gradient by 6%.", "By Löwdin's projections, Ga's p orbital along the axis of Vzz holds 0.92 electrons, and the two across it 0.88 each on average. These counts move charge from anions to cations, so they compare only between sites with like neighbours, and to about 0.03 electron. In our tests an imbalance of under 0.2 electron followed the gradient poorly.", "The gradient at Ni1, Ni2 and Ni3 is less sure than the known error says. In our repeats of gradients over 0.3 × 10²¹ V/m² that passed our other checks, our DFT code's and VASP's sizes differed by over a quarter at 17 of 48 sites of Ni and 12 of 44 of Ir, against 4% of all others.", "At Ti, Ni1, Ni2 and Ni3, a coarser mesh of k-points may change the gradient by up to a quarter, or by 0.04 × 10²¹ V/m² where it is small.", "The remaining notes are on the crystal's structure and ground state.", "The magnetic order is undecided, since the lowest states are too close to rank with confidence. DFT often gives a metal weak moments that the real one lacks, so this one's may not be real."]}, "run_times": {"this_property": ["Our DFT code, r²SCAN single point with electric field gradients, 2 runs (8 atoms, spin-polarised): 47 s (1,944 k-points) and 79 s (4,096 k-points) on 16 vCPUs (AMD EPYC).", "Our DFT code, r²SCAN single point (8 atoms, 968 k-points, spin-polarised): 89 s on 4 vCPUs (AMD EPYC).", "Together these used 40 vCPU-minutes."]}}